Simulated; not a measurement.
{"formula": "C12H18Br6", "space_group": "P-1", "property": "Bader charges", "method": {"name": "r²SCAN+rVV10, with Bader's analysis of the density", "program": "our DFT code", "known_error": "In our tests on over 100 crystals, our DFT code's and VASP's mean charges of an element differed by 0.01 e in the median, and by about 0.3 e at most, in perchlorates, where our DFT code's match a calculation with all the electrons."}, "notes": ["Sites are numbered by element in the order of the structure's list, and are given only where an element's atoms differ by 0.05 e or more.", "A Bader charge is not an oxidation state: in a salt it's usually smaller, and in an alloy it also counts how the atoms share the space.", "Our own script averages the atoms' charges, and gives any maximum of the density on a bond between two like atoms of a non-metal or metalloid to those atoms.", "The remaining notes are on the crystal's structure and ground state.", "In a crystal of molecules, the gap in r²SCAN+rVV10 was typically 35 to 45% narrower than by G₀W₀ in our tests."], "values": {"mean_charges_e": {"C": 0.01, "H": 0.05, "Br": -0.17}, "charges_of_unlike_sites_e": {"H1": 0.07, "H2": 0.01, "H3": 0.06, "H4": 0.01, "H5": 0.0, "H6": 0.05, "H7": 0.07, "H8": 0.04, "H9": 0.04, "H10": 0.11, "H11": 0.09, "H12": 0.06, "H13": 0.01, "H14": 0.05, "H15": 0.07, "H16": 0.09, "H17": 0.02, "H18": 0.06}, "mean_basin_volumes_Å3": {"C": 7.8, "H": 5.9, "Br": 35.6}}, "structure": {"cell": {"a": 9.049, "b": 10.493, "c": 10.688, "alpha": 116.58, "beta": 96.9, "gamma": 104.33}, "sites": [["C", "2i", 0.1213, 0.337, 0.3173], ["C", "2i", 0.1783, 0.4292, 0.244], ["C", "2i", 0.1806, 0.1037, 0.4193], ["C", "2i", 0.1899, 0.2669, 0.5148], ["C", "2i", 0.2222, 0.1202, 0.018], ["C", "2i", 0.2397, 0.3678, 0.4494], ["C", "2i", 0.264, 0.9575, 0.1299], ["C", "2i", 0.2898, 0.2754, 0.031], ["C", "2i", 0.3187, 0.4086, 0.1816], ["C", "2i", 0.3325, 0.0992, 0.1212], ["C", "2i", 0.3453, 0.0917, 0.407], ["C", "2i", 0.3447, 0.9602, 0.2644], ["H", "2i", 0.0164, 0.3602, 0.3491], ["H", "2i", 0.0815, 0.2151, 0.2411], ["H", "2i", 0.0789, 0.4059, 0.1587], ["H", "2i", 0.0981, 0.0564, 0.3137], ["H", "2i", 0.1056, 0.1065, 0.039], ["H", "2i", 0.1284, 0.0367, 0.467], ["H", "2i", 0.1388, 0.9346, 0.127], ["H", "2i", 0.2105, 0.5483, 0.3252], ["H", "2i", 0.2051, 0.0333, 0.9061], ["H", "2i", 0.2679, 0.3157, 0.6227], ["H", "2i", 0.2946, 0.8508, 0.2577], ["H", "2i", 0.3535, 0.3621, 0.4277], ["H", "2i", 0.361, 0.1942, 0.2312], ["H", "2i", 0.3973, 0.078, 0.4958], ["H", "2i", 0.4106, 0.4042, 0.2543], ["H", "2i", 0.3998, 0.2852, -0.0018], ["H", "2i", 0.4265, 0.1964, 0.4217], ["H", "2i", 0.4453, 0.1032, 0.0934], ["Br", "2i", 0.0203, 0.7358, 0.4487], ["Br", "2i", 0.146, 0.2828, 0.8811], ["Br", "2i", 0.2555, 0.7759, 0.9521], ["Br", "2i", 0.3013, 0.5837, 0.6022], ["Br", "2i", 0.4317, 0.5992, 0.1861], ["Br", "2i", 0.4294, 0.0189, 0.7286]], "relaxed_in": "r²SCAN+rVV10", "starting_structure": "a measured one from the Crystallography Open Database"}, "ground_state": {"method": "r²SCAN+rVV10", "program": "our DFT code", "energy_above_hull_meV_per_atom": 74, "magnetic_order": "none"}, "notes_on_the_results": {"notes": ["The basins leave out 3% of the cell, where the density is under 0.001 electrons per bohr³."]}, "run_times": {"this_property": ["Our DFT code, r²SCAN+rVV10 single point with Bader charges (72 atoms, 60 k-points): 77 s on 16 vCPUs (Intel Xeon)."]}}